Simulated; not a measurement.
{"title": "H* + H* → H₂(g), at neighbouring atoms of two dimers in one row (Si–H and Si–H) on Si(001)-2×1, with one Sn atom in the nearest like top site that isn't bonded to the site", "sort": "recombinative desorption", "process": "epitaxy on Si from the vapour, or its doping, pretreatment or contamination", "equation": "H* + H* → H₂(g)", "surface": "Si(001)-2×1, with one Sn atom in the nearest like top site that isn't bonded to the site: rows of dimers, eight to a cell. It is clean but for the reacting site. The site is neighbouring atoms of two dimers in one row (Si and Si), which each bear H. In the equation, * marks a group on the surface.", "series": [{"series": "recombinative desorption, as a guest atom changes (reaction: H* + H* → H₂(g); crystal: Si; face: (001)-2×1; cover of the other sites: none; at neighbouring atoms of two dimers in one row (Si–H and Si–H))", "what_changes": "a guest atom", "here": "with one Sn atom in the nearest like top site that isn't bonded to the site"}, {"series": "recombinative desorption, as the site changes (reaction: H* + H* → H₂(g); crystal: Si; face: (001)-2×1; cover of the other sites: none; a guest atom: with one Sn atom in the nearest like top site that isn't bonded to the site)", "what_changes": "the site", "here": "at neighbouring atoms of two dimers in one row (Si–H and Si–H)"}, {"series": "recombinative desorption, as the reaction changes (crystal: Si; face: (001)-2×1; cover of the other sites: none; site: neighbouring atoms of two dimers in one row; a guest atom: with one Sn atom in the nearest like top site that isn't bonded to the site)", "what_changes": "the reaction", "here": "H* + H* → H₂(g), at neighbouring atoms of two dimers in one row (Si–H and Si–H)"}, {"series": "recombinative desorption, as the cover of the other sites changes (reaction: H* + H* → H₂(g); crystal: Si; face: (001)-2×1; a guest atom: with one Sn atom in the nearest like top site that isn't bonded to the site; at neighbouring atoms of two dimers in one row (Si–H and Si–H))", "what_changes": "the cover of the other sites", "here": "none"}], "method": {"slab": "The slab has 7 atomic layers, and was built at the bulk's r²SCAN+rVV10 lattice constants. Its lowest two layers are held, as is the underside's ending of H. The top's reconstruction and cover were chosen, and weren't tested against others. For this record DFT relaxed all but the 64 held atoms of the slab's 146 (SnSi₁₁₁H₃₄), in a periodic cell of 15.37 by 15.37 Å at 90° (2.36 nm²) that is 22.5 Å high.", "dft": "Plane-wave PAW DFT in our DFT code, with a cutoff of 510 eV (around which the plane waves fade out), the single k-point (0.25, 0.25), Gaussian smearing of 0.02 eV and a dipole correction. Each gas is one molecule in a box, at the same cutoff. Structures were converged on r²SCAN+rVV10's own forces, to 0.03 eV/Å unless a doubt says otherwise, by our optimiser, in which a learned potential only chooses the next point. Each energy is then a single point with a search for lower electronic states, magnetic ones included. The values in HSE06-D3(BJ), rev-vdW-DF2 and RPBE are such single points on r²SCAN+rVV10's structures, and not those methods' own minima or saddles. RPBE has no dispersion term, so can put a state that dispersion binds, as it does a large adsorbed molecule, far too high.", "search": "Paths were searched with the potential PET-MAD (PET-MAD-S 1.6, learned from r²SCAN without spin), with D3(BJ) added. From 1 choice of reacting atoms it relaxed 96 poses with the bonds half made, tried to climb from 2 of them to saddles, and drove the bonds from 10 other starts, and found 12 paths, repeats included. One of the lowest paths was then tried in DFT. Each saddle has a negative curvature in DFT, and was followed down on both sides. A lower path, or another reaction altogether, may exist.", "zero_point_terms": "They are harmonic, from the vibrations of 9 atoms at and around the reacting bonds, with all the others held. Each is for r²SCAN+rVV10's own states, and needn't suit a method whose value is between others."}, "known_errors": ["This sort of step missed our check against measurements. Against 6 measured barriers to the desorption of H₂ from Si, Ge and diamond, and of HCl and HBr from Ge, with zero-point terms added and the lowest of our mechanisms for each, r²SCAN+rVV10 was off by 0.33 eV on average (15% of their mean size), and too high in 4. On the same structures the error was 0.34 eV (15%) in HSE06-D3(BJ), 0.43 eV (19%) in rev-vdW-DF2, 0.49 eV (21%) in RPBE. Of 8 differences over 0.3 eV between those cases, r²SCAN+rVV10 had the right sign in 8, and was off by 0.63 eV (39%) on average. Most of the references rest on desorption peaks with an assumed prefactor, and are uncertain by about 15%. The largest misses, on diamond, are each for one mechanism. ", "In 94 random steps of this kind, a second search with two to four times the tries found a path more than 0.1 eV lower, or one with no barrier, in 6, where barriers averaged 1.0 eV. Six slower ones hadn't ended, and neither search can find a mechanism that wasn't among its routes.", "On our structures, mostly of non-metals, VASP's single points repeated 133 of r²SCAN+rVV10's barriers to 0.008 eV on average (1% of their mean size), and 159 reaction energies to 0.012 eV (1%). A finer k-mesh moved such values by under 0.01 eV on average (under 1%), and by 0.17 eV at most.", "Energies are electronic ones, extrapolated to no smearing, with no zero-point, thermal or entropy terms and no spin–orbit coupling. They hold for this slab and coverage, and the slab's size wasn't varied for this case."], "doubts": ["Some of these results are doubtful; see the notes after them."], "reacting_bonds": {"site_and_mechanism": "the two groups join and leave", "bonds_to_form": ["H145–H146"], "bonds_to_break": ["Si11–H145", "Si15–H146"]}, "outcome": "One saddle was found on the path.", "values": [{"quantity": "barrier", "definition": "The energy of the saddle less that of the surface before the step.", "eV": {"r²SCAN+rVV10": 2.25, "HSE06-D3(BJ)": 2.22, "rev-vdW-DF2": 1.99, "RPBE": 2.03}, "agreement": "The slab's 3 methods with dispersion span 0.26 eV, or 12% of r²SCAN+rVV10's value.", "zero_point_term_to_add_eV": {"r²SCAN+rVV10": -0.1}}, {"quantity": "reverse barrier", "definition": "The energy of the saddle less that of the path's end.", "eV": {"r²SCAN+rVV10": 0.12, "HSE06-D3(BJ)": 0.12, "rev-vdW-DF2": 0.04, "RPBE": 0.12}, "agreement": "The slab's 3 methods with dispersion span 0.08 eV, or 67% of r²SCAN+rVV10's value.", "zero_point_term_to_add_eV": {"r²SCAN+rVV10": 0.03}}, {"quantity": "reaction energy", "definition": "The energy of the products apart less that of the surface before the step. It's negative where the step releases energy. The surface after is the lowest of 3 relaxed forms.", "eV": {"r²SCAN+rVV10": 1.9, "HSE06-D3(BJ)": 1.81, "rev-vdW-DF2": 1.45, "RPBE": 1.31}, "agreement": "The slab's 3 methods with dispersion agree on the sign, and span 0.45 eV, or 24% of r²SCAN+rVV10's value. RPBE, without dispersion, has the same sign as r²SCAN+rVV10.", "zero_point_term_to_add_eV": {"r²SCAN+rVV10": -0.16}}, {"quantity": "reaction energy before anything leaves", "definition": "The energy of the path's end less that of the surface before the step.", "eV": {"r²SCAN+rVV10": 2.13, "HSE06-D3(BJ)": 2.09}, "zero_point_term_to_add_eV": {"r²SCAN+rVV10": -0.13}}, {"quantity": "desorption energy of what leaves", "definition": "The energy of the products apart less that of the path's end. It includes the surface's relaxation afterwards, and no barrier to it was searched for.", "eV": {"r²SCAN+rVV10": -0.23, "HSE06-D3(BJ)": -0.28, "rev-vdW-DF2": -0.5, "RPBE": -0.6}, "agreement": "The slab's 3 methods with dispersion agree on the sign, and span 0.27 eV, or 117% of r²SCAN+rVV10's value. RPBE, without dispersion, has the same sign as r²SCAN+rVV10.", "zero_point_term_to_add_eV": {"r²SCAN+rVV10": -0.04}}], "rate_constants": {"about": "log₁₀ of rates in s⁻¹ over one saddle at one site, by harmonic transition-state theory. Each takes its method's energies, and r²SCAN+rVV10's quantum vibrations of the atoms that the zero-point terms cover, with those under 50 cm⁻¹ raised to that. The spread is that of the methods with dispersion. It isn't the whole error, since tunnelling, other paths, anharmonic motion and the other atoms' entropy are left out. None is given where a barrier is too low for the theory, or from a molecule that the method binds by under 3kT. They haven't been checked against measurements, and aren't rates of growth or etching.", "tables": [{"of": "From the surface before the step over the saddle.", "rates": [{"celsius": 400, "log10_per_second": {"r²SCAN+rVV10": -2.4, "HSE06-D3(BJ)": -2.2, "rev-vdW-DF2": -0.5, "RPBE": -0.8}, "spread_in_decades": 1.9}, {"celsius": 600, "log10_per_second": {"r²SCAN+rVV10": 1.4, "HSE06-D3(BJ)": 1.6, "rev-vdW-DF2": 2.9, "RPBE": 2.6}, "spread_in_decades": 1.5}, {"celsius": 800, "log10_per_second": {"r²SCAN+rVV10": 3.8, "HSE06-D3(BJ)": 3.9, "rev-vdW-DF2": 5.0, "RPBE": 4.8}, "spread_in_decades": 1.2}, {"celsius": 1000, "log10_per_second": {"r²SCAN+rVV10": 5.4, "HSE06-D3(BJ)": 5.6, "rev-vdW-DF2": 6.5, "RPBE": 6.3}, "spread_in_decades": 1.1}]}]}, "notes": ["HSE06-D3(BJ)'s values are less sure, since the program warned of the surface before the step, the saddle, the path's end and the surface after the step (dispersion reference change)."], "states": {"about": "All of these are r²SCAN+rVV10's, unless a key names another method. An atom's number is its place in the cell, and a bonded neighbour is any atom within about 1.3 times the sum of the covalent radii, which at a saddle can be a mere contact. Energies count from the surface before the step, with any arriving gas far away. An imaginary wavenumber is from DFT's curvature along a direction that the optimiser's model gave, so its size is a lower limit. Stiff vibrations are the harmonic ones above 1300 cm⁻¹, of the atoms around the reacting bonds alone. Bader's charges are left out where their basins were doubtful, and on a slab with covalent bonds between like atoms, where their signs can mislead. Löwdin's are on another scale, and are too positive by the electrons that their orbitals miss, as their mean shows. Atoms' moments are Hirshfeld's. A slab's gap and edges are those of the whole thin slab at its k-points, surface states and underside included, so they aren't the material's own. Those points omit Γ, so they can overstate even the slab's gap, and serve only to compare states. Where a molecule has no bound empty level, its LUMO is a state of its box. The dipole is the whole cell's, and is positive where its positive end is on top.", "in_order": [{"state": "the surface before the step", "is": "a minimum", "energy_eV": 0.0, "lengths_Å": {"H145–H146": 3.84, "Si11–H145": 1.49, "Si15–H146": 1.49}, "stiff_vibrations_per_cm": [2157, 2168], "bonded_neighbours_Å": {"Si11": "H145 1.49, Si27 2.34, Si23 2.34, Si12 2.40", "Si15": "H146 1.49, Si31 2.34, Si27 2.35, Si16 2.39", "H145": "Si11 1.49", "H146": "Si15 1.49"}, "loewdin_charges_e": {"Si11": 0.17, "Si15": 0.17, "H145": -0.04, "H146": -0.04, "mean of all atoms": 0.04}, "moments_muB": {"cell": 0.0, "Si16": 0.56, "Si12": -0.55}, "gap_eV": {"r²SCAN+rVV10": 0.58, "HSE06-D3(BJ)": 0.93}, "band_edges_from_the_vacuum_eV": {"r²SCAN+rVV10": {"highest_filled": -5.18, "lowest_empty": -4.6}, "HSE06-D3(BJ)": {"highest_filled": -5.32, "lowest_empty": -4.39}}, "dipole_e_Å": -0.17}, {"state": "the path's start", "is": "a minimum", "energy_eV": 0.0, "lengths_Å": {"H145–H146": 3.84, "Si11–H145": 1.49, "Si15–H146": 1.49}}, {"state": "the saddle", "is": "a saddle", "energy_eV": 2.25, "lengths_Å": {"H145–H146": 0.81, "Si11–H145": 2.21, "Si15–H146": 2.21}, "angles_deg": {"Si11–H145–H146": 130, "Si15–H146–H145": 132}, "imaginary_wavenumber_per_cm": 245, "stiff_vibrations_per_cm": [3004], "bonded_neighbours_Å": {"Si11": "Si27 2.31, Si23 2.34, Si12 2.36", "Si15": "Si27 2.33, Si31 2.36, Si16 2.38", "H145": "H146 0.81", "H146": "H145 0.81"}, "loewdin_charges_e": {"Si11": 0.09, "Si15": -0.01, "H145": 0.01, "H146": 0.03, "mean of all atoms": 0.04}, "moments_muB": {"cell": 0.0, "Si16": 0.53, "Si12": -0.51, "Si15": -0.12, "Si11": 0.11}, "gap_eV": {"r²SCAN+rVV10": 0.47, "HSE06-D3(BJ)": 0.79}, "dipole_e_Å": -0.18}, {"state": "the path's end", "is": "a minimum", "energy_eV": 2.13, "lengths_Å": {"H145–H146": 0.74, "Si11–H145": 3.28, "Si15–H146": 3.25}, "stiff_vibrations_per_cm": [4363], "bonded_neighbours_Å": {"Si11": "Si27 2.31, Si12 2.32, Si23 2.32", "Si15": "Si31 2.32, Si27 2.33, Si16 2.33", "H145": "H146 0.74", "H146": "H145 0.74"}, "loewdin_charges_e": {"Si11": 0.05, "Si15": 0.03, "H145": 0.03, "H146": 0.03, "mean of all atoms": 0.04}, "moments_muB": {"cell": 0.0, "Si16": 0.47, "Si12": -0.44, "Si15": -0.44, "Si11": 0.41}, "gap_eV": {"r²SCAN+rVV10": 0.47, "HSE06-D3(BJ)": 0.79}, "dipole_e_Å": -0.18}, {"state": "the surface after the step", "is": "a minimum", "bonded_neighbours_Å": {"Si11": "Si23 2.31, Si27 2.31, Si12 2.34", "Si15": "Si16 2.34, Si31 2.38, Si27 2.38"}, "loewdin_charges_e": {"Si11": 0.24, "Si15": -0.12, "mean of all atoms": 0.04}, "gap_eV": {"r²SCAN+rVV10": 0.6, "HSE06-D3(BJ)": 0.98}, "band_edges_from_the_vacuum_eV": {"r²SCAN+rVV10": {"highest_filled": -5.31, "lowest_empty": -4.7}, "HSE06-D3(BJ)": {"highest_filled": -5.47, "lowest_empty": -4.48}}, "dipole_e_Å": -0.27}, {"state": "the leaving gas", "is": "a molecule of H₂", "lengths_Å": {"H145–H146": 0.74}, "stiff_vibrations_per_cm": [4430], "bonded_neighbours_Å": {"H145": "H146 0.74", "H146": "H145 0.74"}, "loewdin_charges_e": {"H145": 0.04, "H146": 0.04, "mean of all atoms": 0.04}, "homo_lumo_gap_eV": {"r²SCAN+rVV10": 10.91, "HSE06-D3(BJ)": 11.49}}]}, "structures": {"about": "Positions in Å of the reacting groups and the atoms that hold them, with the vacuum along +z. The slab is periodic in its plane, so two bonded atoms may be printed a cell apart. The minima and saddles are r²SCAN+rVV10's.", "the path's start": "Si11 8.37 7.69 14.97; Si12 10.77 7.69 14.92; Si15 8.43 11.52 15.00; Si16 10.82 11.55 14.92; Si23 7.77 5.74 13.82; Si27 7.78 9.62 13.77; Si31 7.77 13.39 13.76; H145 7.87 7.70 16.38; H146 7.89 11.55 16.39", "the saddle": "Si11 8.42 7.75 14.80; Si12 10.77 7.69 14.88; Si15 8.41 11.45 15.04; Si16 10.78 11.54 14.89; Si23 7.75 5.72 13.86; Si27 7.76 9.67 13.68; Si31 7.76 13.36 13.82; H145 8.16 9.08 16.55; H146 8.14 9.89 16.59", "the path's end": "Si11 8.45 7.66 14.80; Si12 10.76 7.67 14.89; Si15 8.47 11.54 14.92; Si16 10.80 11.57 14.88; Si23 7.76 5.68 13.82; Si27 7.76 9.63 13.79; Si31 7.77 13.42 13.76; H145 8.21 9.16 17.70; H146 8.18 9.90 17.72"}, "notes_on_the_results": {"doubts": ["In at least one state a bare dimer is flat, with opposed spins, where the clean face's are buckled. ", "The products apart lie below the path's end, so the surface or the molecule has rearranged, and the desorption energy is no plain binding energy."]}, "run_times": ["relaxations with the learned potential PET-MAD and D3(BJ) (146 atoms): 68 s on 8 vCPUs (AMD EPYC).", "r²SCAN+rVV10 relaxation in our DFT code, with the learned potential PET-MAD choosing the steps, 9 runs (144 to 146 atoms): 122 to 517 s each on 16 vCPUs (AMD EPYC).", "r²SCAN+rVV10 single point in our DFT code, with a search for lower electronic states, 12 runs (144 to 146 atoms): 203 to 801 s each on 16 vCPUs (AMD EPYC, Intel Xeon).", "search for the step's paths with the learned potential PET-MAD and D3(BJ) (146 atoms): 1,108 s on 16 vCPUs (AMD EPYC).", "r²SCAN+rVV10 search for saddles and their ends in our DFT code, with the learned potential PET-MAD choosing the steps (146 atoms): 1,399 s on 16 vCPUs (AMD EPYC).", "r²SCAN+rVV10 relaxation of a molecule in our DFT code, with the learned potential PET-MAD choosing the steps (2 atoms): 12 s on 8 vCPUs (AMD EPYC).", "r²SCAN+rVV10 single point of a molecule in our DFT code, with a search for lower electronic states (2 atoms): 24 s on 8 vCPUs (AMD EPYC).", "rev-vdW-DF2 single point of a molecule in our DFT code, with a search for lower electronic states (2 atoms): 16 s on 8 vCPUs (AMD EPYC).", "RPBE single point of a molecule in our DFT code, with a search for lower electronic states (2 atoms): 11 s on 8 vCPUs (AMD EPYC).", "HSE06-D3(BJ) single point of a molecule in our DFT code, with a search for lower electronic states (2 atoms): 23 s on 8 vCPUs (Intel Xeon).", "rev-vdW-DF2 single point in our DFT code, with a search for lower electronic states (146 atoms): 160 s on 16 vCPUs (AMD EPYC).", "RPBE single point in our DFT code, with a search for lower electronic states (146 atoms): 142 s on 16 vCPUs (AMD EPYC).", "HSE06-D3(BJ) single point in our DFT code, with a search for lower electronic states (146 atoms): 24 s on one H200.", "rev-vdW-DF2 single points on 3 structures in our DFT code, with a search for lower electronic states (146 atoms): 676 s on 16 vCPUs (AMD EPYC).", "RPBE single points on 3 structures in our DFT code, with a search for lower electronic states (146 atoms): 554 s on 16 vCPUs (AMD EPYC).", "HSE06-D3(BJ) single points on 3 structures in our DFT code, with a search for lower electronic states (146 atoms): 76 s on one H200.", "r²SCAN+rVV10 force constants by finite differences in our DFT code, 4 runs (144 to 146 atoms): 617 to 3,121 s each on 16 vCPUs (AMD EPYC).", "r²SCAN+rVV10 force constants by finite differences in our DFT code (2 atoms): 35 s on 8 vCPUs (Intel Xeon)."]}